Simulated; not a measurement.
{"what": "The least recoil energy that knocks Cl off a surface, as in sputtering and in the ion step of plasma atomic layer etching", "surface": "hydroxylated α-Al₂O₃(0001), with 15.3 bridging OH per nm², then modified (OH replaced by Cl: 1 in the cell, or 0.7 per nm²)", "kick": "It's given to the Cl atom, along the outward normal.", "series": "Other records change the material, its ending, the modifier, its coverage, the kicked atoms or the angle.", "method": "Born–Oppenheimer molecular dynamics in plane-wave PAW DFT, with r²SCAN in VASP, a cutoff of 400 eV and no dipole correction. It has Γ alone, Gaussian smearing of 0.08 eV, whose free energy it follows, and the PAW files Al, Cl, H and O.", "search": "The kicked atoms are given one common velocity, and the rest start still, at 0 K. Velocity Verlet moves them on VASP's forces, with no thermostat and a time step that keeps each move under about 0.1 Å. As bonds stretch, the electrons are solved again from spin-polarised starts, and a lower state is taken. A trial near the threshold then goes back to about where that state became the lower. The energy that it still gains is added to the outward motion of the kicked atoms and their ligands. A trial ends once the leading atom has turned back, or has come clear, with whatever it carries, by 2.5 Å more than the covalent radii's sum and at least 4 Å, or by 0.8 Å less once it's over the whole slab and pulled by under 0.2 eV/Å. One that does neither in 1.6 ps or 700 steps, or that nears the slab's next image, counts as not leaving. One that is clear counts as leaving if it has energy to spare. That is its kinetic energy along the normal, less the binding that remains and the numerical drift of the total energy, of which a hot molecule, or one with atoms that weren't kicked, is charged only its rise's share. The binding comes from the slab and the fragment calculated apart, each neutral and as it stands. Kicks are tried until one that takes it off and one that doesn't lie within 6%. That assumes that a stronger kick never does less, which can fail where the atom runs into others or can take them with it. Where that seemed likely, a weaker kick was tried too.", "limits": "This is one site and one direction, and counts only the first flight. What leaves is taken to be neutral, and the electrons stay in their lowest state that was found. Their total spin is free to change, which a real flight may be too quick for, and would then cost more. There are no vibrations, which would spread the threshold, and no spin–orbit coupling, which would lower it for a heavy open-shell atom. It isn't the ion energy at which sputtering begins, since an ion passes on only part of its energy, and that has to be turned outwards.", "check_against_measurements": "Three thresholds in r²SCAN were checked against electron-beam damage. A threshold's largest part is the energy to free an atom, which was checked by 24 elements' cohesive energies, without zero-point or spin–orbit terms. In r²SCAN those are a mean of 0.36 eV (6%) off, and the differences between elements 0.51 eV (25%), of which 94% have the right sign. The three thresholds meet the marks that were set beforehand, and those differences miss theirs, of 20%. Neither check has a surface of this sort, so it's unchecked.", "slab": "Al₄₉ClH₂₀O₈₃, over 137 Å². The slab was cut from the bulk crystal, with 4 Al–O₃–Al layers, of which the lowest is held. Each outer Al was replaced by three H. Its back is bare and relaxed. The modified layer is the lowest, in r²SCAN+rVV10 in our DFT code, of those that learned potentials proposed after 4,580 trial structures. A plasma leaves a layer that is less ordered, and often thicker. Its lattice is r²SCAN+rVV10's, from our DFT code. Its free atoms were relaxed in r²SCAN in VASP, to a largest force of 0.04 eV/Å.", "threshold_in_r²SCAN": {"eV": 6.25, "between_eV": [6.027, 6.358], "found": "where the spare energy vanishes, by interpolation", "the_Cl_leaves_just_above_it_as": "Cl", "ratio_to_the_frozen_removal_energy": 1.18}, "doubts": ["Some of these results are doubtful; see the notes after them."], "the_kicked_atoms": {"about": "In r²SCAN, before the kick. Bonds are judged by distance, up to 1.25 times the covalent radii's sum, but none is counted between a compound's cations, and only one for an H on a non-metal. Bader's charges scatter by about 0.1 e between like atoms.", "kicked_mass_Da": 35.5, "depth_of_the_Cl_under_the_highest_atom_Å": 0.0, "bonds_to_the_rest_Å": {"Cl–Al": [2.44]}, "Bader_charges_e": {"the_kicked_Cl": -0.82, "mean_of_the_atoms_that_hold_it": {"Al": 2.49}}, "the_slab's_gap_on_these_k_points_eV": 5.4}, "frozen_removal_energy": {"about": "The energy to take the kicked atoms far away with every atom frozen, theirs and the slab's, as single points on the r²SCAN structure. The slab and the free atoms are each neutral, and each the lowest that a few starting spins led to. The other methods start from r²SCAN's electronic states, and only rVV10 has long-range dispersion. Nothing relaxes, so it's more than a desorption energy.", "eV": {"r²SCAN": 5.3, "r²SCAN+rVV10": 5.44, "PBEsol": 5.43, "RPBE": 4.67, "HSE06": 5.17}, "the_methods": "agree that it costs energy", "spread_eV": 0.76, "spread_%_of_r²SCAN's": 14.4, "moments_in_r²SCAN_μB": {"free Cl": 1, "the slab that is left": 1.0}}, "trials_in_r²SCAN": [{"kick_eV": 6.027, "outcome": "Cl comes clear, but would fall back", "after_fs": 67, "steps_calculated": 45, "highest_rise_Å": 3.37, "kinetic_energy_along_the_normal_eV": 3.32, "binding_that_remains_eV": 3.45, "spare_eV": -0.22, "drift_of_the_total_energy_%_of_the_kick": 1.5}, {"kick_eV": 6.358, "outcome": "Cl leaves", "after_fs": 66, "steps_calculated": 44, "highest_rise_Å": 3.41, "kinetic_energy_along_the_normal_eV": 3.63, "binding_that_remains_eV": 3.43, "spare_eV": 0.11, "drift_of_the_total_energy_%_of_the_kick": 1.4}, {"kick_eV": 6.708, "outcome": "Cl leaves", "after_fs": 63, "steps_calculated": 42, "highest_rise_Å": 3.37, "kinetic_energy_along_the_normal_eV": 4.0, "binding_that_remains_eV": 3.45, "spare_eV": 0.46, "drift_of_the_total_energy_%_of_the_kick": 1.4}, {"kick_eV": 7.72, "outcome": "Cl leaves", "after_fs": 57, "steps_calculated": 39, "highest_rise_Å": 3.36, "kinetic_energy_along_the_normal_eV": 5.02, "binding_that_remains_eV": 3.45, "spare_eV": 1.48, "drift_of_the_total_energy_%_of_the_kick": 1.2}], "the_slowest_flight_that_left": {"about": "In r²SCAN, after the kick of 6.358 eV. The rise, the kinetic energy and the pull are along the normal, for the centre of mass of the kicked atoms with any ligands that hung on them, less any that have broken away. Their moment is that within the PAW spheres, which hold only part of it.", "columns": ["fs", "rise_Å", "kinetic_energy_eV", "the_cell's_potential_energy_eV", "pull_back_eV_per_Å", "moment_μB"], "rows": [[8.8, 0.51, 6.13, 0.22, 0.75, 0.0], [17.8, 1.03, 5.69, 0.57, 0.94, 0.0], [26.8, 1.52, 5.22, 0.9, 0.97, 0.0], [37.3, 2.06, 4.7, 1.35, 0.94, 0.0], [46.3, 2.51, 4.3, 1.77, 0.85, 0.0], [56.8, 3.0, 3.91, 2.22, 0.74, 0.0]], "hardest_pull_eV_per_Å": 0.98, "at_a_rise_of_Å": 1.27, "as_Cl_comes_clear": {"angle_from_the_normal_deg": 3, "kinetic_energy_of_its_sideways_motion_eV": 0.01, "kinetic_energy_of_the_slab_eV": 0.26, "largest_move_of_an_atom_of_the_slab_Å": 0.51}}, "least_energy_of_a_particle_that_could_give_the_kick": {"about": "By the kinematics of one elastic head-on collision, from the r²SCAN threshold. They hold only for one direct hit from behind the atom, as by an electron that has crossed a thin foil, and aren't thresholds for a plasma's ions.", "an_ion_eV": {"He": 17.1, "Ne": 6.76, "Ar": 6.27, "Kr": 7.48, "Xe": 9.33}, "an_electron_keV": 92.6}, "tests_of_the_method": {"The frozen removal energy in r²SCAN on a shifted 2×2 mesh": {"eV": 5.32, "difference_eV": 0.02, "difference_%": 0.3}}, "structure": {"about": "In Å, with atoms counted from 0.", "cell": [[12.576, 0.0, 0.0], [-6.288, 10.891, 0.0], [0.0, 0.0, 21.7]], "symbols": ["Al", "Al", "Al", "Al", "Al", "Al", "Al", "O", "O", "O", "O", "O", "O", "O", "O", "O", "O", "O", "O", "O", "O", "O", "O", "O", "O", "O", "O", "O", "Al", "Al", "Al", "Al", "Al", "Al", "Al", "Al", "Al", "Al", "Al", "Al", "Al", "Al", "O", "O", "O", "O", "O", "O", "O", "O", "O", "O", "O", "O", "O", "O", "O", "O", "O", "O", "O", "O", "O", "Al", "Al", "Al", "Al", "Al", "Al", "Al", "Al", "Al", "Al", "Al", "Al", "Al", "Al", "O", "O", "O", "O", "O", "O", "O", "O", "O", "O", "O", "O", "O", "O", "O", "O", "O", "O", "O", "O", "O", "Al", "Al", "Al", "Al", "Al", "Al", "Al", "Al", "Al", "Al", "Al", "Al", "Al", "Al", "O", "O", "O", "O", "O", "O", "O", "O", "O", "O", "O", "O", "O", "O", "O", "O", "O", "O", "O", "H", "H", "H", "H", "H", "H", "H", "H", "H", "H", "H", "O", "H", "H", "H", "H", "H", "H", "Cl", "H", "H", "H"], "positions": [[0.001, 0.0, 2.0], [-0.897, 4.668, 2.0], [-1.796, 9.335, 2.0], [3.594, 3.112, 2.0], [2.696, 7.78, 2.0], [8.085, 1.556, 2.0], [7.187, 6.224, 2.0], [-3.37, 9.925, 2.137], [2.019, 3.702, 2.137], [1.121, 8.369, 2.137], [6.511, 2.146, 2.137], [5.612, 6.814, 2.137], [11.002, 0.59, 2.137], [-2.472, 5.258, 2.137], [3.871, 1.453, 2.137], [2.972, 6.121, 2.137], [2.074, 10.788, 2.137], [7.464, 4.565, 2.137], [6.565, 9.233, 2.137], [-0.621, 3.009, 2.137], [-1.519, 7.677, 2.137], [1.299, 1.069, 2.137], [0.401, 5.737, 2.137], [-0.498, 10.404, 2.137], [4.892, 4.181, 2.137], [3.994, 8.848, 2.137], [9.383, 2.625, 2.137], [-4.091, 7.293, 2.137], [0.899, 2.594, 3.002], [0.001, 7.261, 3.002], [5.39, 1.038, 3.002], [4.492, 5.705, 3.002], [3.594, 10.373, 3.002], [8.984, 4.149, 3.002], [-4.49, 8.817, 3.002], [2.693, 0.52, 3.275], [1.796, 5.185, 3.282], [0.9, 9.855, 3.278], [6.291, 3.633, 3.276], [5.393, 8.297, 3.28], [10.78, 2.076, 3.281], [-2.695, 6.739, 3.279], [0.615, 4.047, 4.275], [-0.278, 8.714, 4.291], [5.103, 2.491, 4.275], [4.211, 7.162, 4.287], [9.595, 0.927, 4.276], [8.7, 5.598, 4.275], [-4.778, 10.265, 4.273], [-0.214, 1.619, 4.275], [-1.111, 6.289, 4.279], [4.268, 0.067, 4.265], [3.378, 4.738, 4.28], [2.481, 9.391, 4.287], [7.867, 3.175, 4.275], [6.971, 7.841, 4.278], [2.298, 2.118, 4.271], [1.399, 6.794, 4.295], [6.79, 0.559, 4.274], [5.891, 5.227, 4.275], [4.988, 9.885, 4.285], [10.383, 3.67, 4.274], [-3.094, 8.336, 4.271], [-6.285, 10.889, 5.153], [-0.897, 4.663, 5.16], [-1.814, 9.335, 5.141], [3.587, 3.116, 5.153], [2.707, 7.777, 5.164], [8.087, 1.559, 5.155], [7.192, 6.217, 5.157], [0.894, 2.592, 5.61], [-0.004, 7.255, 5.619], [5.375, 1.065, 5.587], [4.499, 5.701, 5.616], [3.602, 10.371, 5.616], [8.985, 4.142, 5.614], [-4.503, 8.809, 5.612], [-0.622, 3.232, 6.459], [-1.523, 7.902, 6.46], [3.867, 1.679, 6.455], [2.967, 6.343, 6.464], [8.358, 0.078, 6.458], [7.465, 4.782, 6.459], [6.562, 9.452, 6.463], [1.127, 0.958, 6.452], [0.218, 5.629, 6.468], [-0.738, 10.316, 6.419], [4.716, 4.068, 6.465], [3.781, 8.755, 6.533], [9.197, 2.503, 6.454], [8.304, 7.181, 6.465], [2.207, 3.585, 6.463], [1.328, 8.291, 6.53], [6.702, 2.009, 6.466], [5.801, 6.702, 6.468], [11.198, 0.478, 6.457], [-2.285, 5.141, 6.466], [-3.197, 9.804, 6.466], [2.703, 0.519, 7.387], [1.797, 5.16, 7.397], [0.786, 9.901, 7.254], [6.311, 3.61, 7.393], [5.408, 8.301, 7.419], [10.789, 2.068, 7.411], [-2.692, 6.728, 7.395], [12.584, 0.027, 7.717], [-0.923, 4.67, 7.74], [-1.845, 9.341, 7.726], [3.589, 3.125, 7.724], [2.702, 7.745, 7.753], [8.11, 1.55, 7.741], [7.166, 6.236, 7.729], [2.462, 1.996, 8.606], [1.535, 6.636, 8.582], [7.014, 0.362, 8.571], [6.056, 5.09, 8.613], [5.147, 9.81, 8.58], [-2.065, 3.551, 8.588], [-2.933, 8.209, 8.626], [-4.748, 10.434, 8.563], [-0.259, 8.902, 8.507], [5.128, 2.632, 8.565], [4.256, 7.28, 8.555], [9.643, 1.154, 8.593], [8.708, 5.769, 8.57], [-2.208, 10.875, 8.612], [3.18, 4.641, 8.621], [7.673, 3.073, 8.612], [6.774, 7.763, 8.626], [-0.384, 1.549, 8.602], [-1.312, 6.207, 8.622], [2.826, 1.719, 9.453], [7.4, 0.05, 9.401], [5.334, 9.609, 9.502], [-2.545, 7.921, 9.459], [-0.022, 9.099, 9.418], [5.312, 2.865, 9.479], [4.384, 7.51, 9.48], [-4.593, 10.667, 9.482], [0.361, 2.175, 8.639], [-0.55, 6.815, 8.636], [4.827, 0.609, 8.651], [0.624, 4.197, 8.565], [0.809, 4.375, 9.49], [3.927, 5.266, 8.666], [1.808, 6.437, 9.483], [8.879, 5.995, 9.488], [7.523, 8.384, 8.676], [8.441, 3.672, 8.669], [2.417, 9.166, 9.713], [6.44, 4.811, 9.451], [9.898, 0.238, 8.783], [-1.845, 3.188, 9.453]], "held_atoms": [0, 1, 2, 3, 4, 5, 6, 7, 8, 9, 10, 11, 12, 13, 14, 15, 16, 17, 18, 19, 20, 21, 22, 23, 24, 25, 26, 27, 28, 29, 30, 31, 32, 33, 34], "kicked_atoms": [149], "direction_of_the_kick": [0, 0, 1], "moves_of_over_0.2_Å_by_the_end_of_the_trial_at_6.358_eV": {"Al 109": [0.03, -0.13, -0.16], "O 113": [0.04, 0.18, 0.08], "O 114": [0.32, -0.2, 0.1], "O 122": [-0.19, 0.31, 0.19], "H 132": [0.14, -0.02, 0.21], "H 137": [-0.33, 0.34, 0.19], "Cl 149": [-0.05, -0.06, 3.41], "H 150": [-0.17, 0.1, 0.06]}}, "notes_on_the_results": {"doubts": ["At 6.358 eV, Cl came clear with no moment, though it has an odd number of electrons when neutral. So it's probably an ion there, and the binding that remains, 3.43 eV (54% of the kick), includes the cost of making it neutral. As an ion, it may leave after a weaker kick."]}, "run_times": ["r²SCAN relaxation in VASP (153 atoms): 568 s on 32 vCPUs (AMD EPYC).", "single point in VASP (r²SCAN), 8 runs (152 to 153 atoms): 97 to 493 s each on 32 vCPUs (AMD EPYC, Intel Xeon).", "single points of a free atom or molecule in VASP, in several spin states (r²SCAN) (1 atoms): 31 s on 16 vCPUs (AMD EPYC).", "a leg of a r²SCAN trajectory in VASP, 4 runs (153 atoms): 1,845 to 2,465 s each on 32 vCPUs (AMD EPYC, Intel Xeon).", "single points in VASP (r²SCAN, r²SCAN+rVV10, PBEsol, RPBE), 2 runs (152 to 153 atoms): 193 to 293 s each on 32 vCPUs (AMD EPYC, Intel Xeon).", "single points of a free atom or molecule in VASP, in several spin states (r²SCAN, r²SCAN+rVV10, PBEsol, RPBE) (1 atoms): 41 s on 16 vCPUs (AMD EPYC).", "r²SCAN single point in VASP, with Bader's charges by critic2 (153 atoms): 135 s on 32 vCPUs (AMD EPYC).", "single points in VASP (r²SCAN, HSE06), 2 runs (152 to 153 atoms): 1,423 to 1,582 s each on 32 vCPUs (AMD EPYC).", "single points of a free atom or molecule in VASP, in several spin states (r²SCAN, HSE06) (1 atoms): 42 s on 16 vCPUs (Intel Xeon)."]}